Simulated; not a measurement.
{"reaction": "[Ga(H₂O)₆]³⁺ + CH₃O₃S⁻ ⇌ [Ga(CH₃O₃S)(H₂O)₅]²⁺ + H₂O", "what": "Binding of CH₃O₃S⁻, to give Ga(III) with 1 × methanesulfonate, at a net charge of +2", "ligand": {"name": "methanesulfonate", "as_a_neutral_molecule": "CH₄O₃S", "SMILES_without_its_movable_protons,_and_with_its_donors_numbered": "[O-:1]S(C)(=[O:2])=[O:3]"}, "about": "An equilibrium in water at 25 °C and infinite dilution, of the sort that decides what wet etches, cleans and polishes dissolve and keep in solution. A complex here has one central atom, and is given in its lowest form found, with whatever number of bound waters that has. Ions and ligands are crossed to fill series, so many of these species would really precipitate, polymerise or react further, or form too slowly to be seen, and none of that is considered.", "series": ["Binding of CH₃O₃S⁻, to give M(III) with 1 × methanesulfonate, at a net charge of +2", "Binding of L, with a charge of −1, to give Ga(III) with 1 × L, at a net charge of +2", "Binding of CH₃O₃S⁻, to give Ga(III) with n × methanesulfonate, at a net charge of +3 − n"], "method": {"solvent": "There are two models of the water, both inside a continuum. The fuller one gives each solute 12 explicit outer waters, beyond any that are bound to its centre. The other has no outer waters. The continuum has no hydrogen bonds, and hydrates small or highly charged ions too weakly, so without outer waters a reaction that neutralises charge is often too favourable by many powers of ten.", "structures": "The learned potential OrbMol-v2, with a cheap continuum and corrections from DFT, searched the number of bound waters, the donors, the protons' places, the shape and the conformation. The lowest forms were then relaxed in B3LYP-D4 by PySCF, in C-PCM water with SMD's radii, with def2-SVP on H to F, def2-TZVP on heavier atoms (less the main groups' f functions), and diffuse functions on N, chalcogens and halogens. They were ranked by their free energy in ωB97M-V, the main method, less 8 kJ/mol for each bound water, which is our estimate of its gain from outer waters. The lowest was given outer waters, as were any close second and any likely form with one or two more bound waters, which may last only among outer ones. The lowest of those was then taken, by that method and the potential's vibrations, or by DFT's own where those were in doubt. It's used in every method. The model with no outer waters uses the form from which that cluster was begun, which needn't be its own lowest. Except under its clusters, a species is described below as it is with no outer waters.", "outer_waters": "The learned potential searched about 250 arrangements of the outer waters on that form, and B3LYP-D4 relaxed the whole of the likeliest cluster in which the solute keeps its protons and ligands. Its vibrations are from one-sided differences of DFT's forces, less the potential's estimate of their anharmonic error. A solute X has the chemical potential of X(H₂O)₁₂, less that of (H₂O)₁₂ at a twelfth of the liquid's concentration. One minimum so stands for the liquid's many arrangements. Bound waters may come off as it relaxes, which leaves more than 12 outer ones, and those further ones are subtracted at water's own chemical potential. The solute's conformation isn't searched again among the waters, so it may keep an inner hydrogen bond that they would really open. A free ligand, or an ion with only water's ligands, usually has the mean of two or three independent searches. Any CCSD(T) value with outer waters is ωB97M-V's, plus what CCSD(T) changes in the reaction without them, in which each proton is for this counted as H₃O⁺ less H₂O. There is none if a species has another form among the waters.", "free_energies": "All methods share the terms for nuclear motion: a rigid rotor with B3LYP-D4's unscaled harmonic vibrations, from differences of its forces, with Grimme's free-rotor entropy for modes under about 100 cm⁻¹. Small imaginary wavenumbers, which waters' nearly free turns often give, count as real. The terms include the spin's multiplicity and the symmetry number, which for a complex and its clusters is that of its donors on the nearest ideal polyhedron, halved if it's chiral and its ligand isn't. A linear complex has the whole molecule's, if that is larger. Other forms, conformers and orbital degeneracy aren't counted. Solutes are at 1 mol/L, and water is the pure liquid.", "energies": "Final energies are single points by PySCF, in the def2-TZVPD basis with density fitting, in SMD's continuum of water at 25 °C, with SMD18's radii for Br and I and at least 2 Å for each metal. Elements past Kr have def2's scalar-relativistic core potentials, and there is no other relativity, no spin–orbit coupling and no counterpoise correction. The second continuum is C-PCM, with 1.2 times the van der Waals radii (1.32 Å for H, and at least 2.4 Å for metals) and no surface tensions. The values in a vacuum are on the same structures. There most ions with two or more negative charges don't bind their last electrons, which only the basis holds in. CCSD(T) is a composite estimate of its basis limit in a vacuum, with ωB97M-V's solvation energy added: Hartree–Fock in quadruple zeta, MP2's correlation extrapolated from triple and quadruple zeta (both by PySCF), and Psi4's DLPNO-CCSD(T) less its local MP2 in triple zeta, with its normal cut-offs, but for a tight one on pairs and looser ones on triples. The bases are jun-cc-pV(n+d)Z for H, B to F and Al to Cl, cc-pwCVnZ for the d block, and aug-cc-pwCVnZ less its highest diffuse shell for the heavier p block, with core potentials from Cu on. The d block's outer cores and the heavier p block's d shells are correlated, and other cores are frozen. On 14 small reactions of ours, the local approximation was 0.014 eV (0.6% of their mean size) from canonical CCSD(T) on average, and at most 0.04 eV (3%), and bound every complex a little too weakly.", "water": "With outer waters, a water molecule's chemical potential is the step from (H₂O)₁₂ to (H₂O)₁₃, by the means of about 16 searches of each. Without them, it's that of one molecule in the continuum, at 55.34 mol/L.", "properties": "Charges, spins and Wiberg's bond orders are of ωB97M-V's orbitals in SMD, in intrinsic atomic orbitals that are built on the free atoms' Hartree–Fock orbitals. The frontier levels are that calculation's too, where the lowest empty one is often a diffuse state, and the dipole is about the centre of mass.", "tests": "Of 464 species that were searched again with twice the starts, 13 came out over 14 kJ/mol lower with outer waters, which is 2.5 powers of ten in a constant, and 13 as much higher. The largest fall was 25 kJ/mol. Of 925 searches of outer waters on ions that had several, 1 ended over 25 kJ/mol above their middle one, or the lower of two. Such a stray is left out, but wouldn't be noticed in a complex with a ligand, which nearly always has only one. In 189 reactions with no outer waters, ωB97M-V/def2-QZVPPD was 2.9 kJ/mol from the main method on average (4.2% of their free energies' mean size). In 189 reactions with no outer waters, ωB97M-V by Psi4 was 0.9 kJ/mol from the main method on average (1.3% of their free energies' mean size).", "runs": "The runs below include those on rival forms, whose warnings needn't apply to the forms that are used."}, "results": [{"model": "with 12 outer waters", "equation": "[Ga(H₂O)₆]³⁺ + CH₃O₃S⁻ ⇌ [Ga(CH₃O₃S)(H₂O)₅]²⁺ + H₂O", "known_error": "Against 553 binding constants that were measured, or follow from measured constants, ωB97M-V's values with 12 outer waters were 2.5 powers of ten off on average (50% of their mean size), with a mean error of +1.8. The other methods' average misses were: PBE0-D3(BJ) 3.3, r²SCAN-D4 2.9, CCSD(T) 2.5 (on 131). Between like-charged cases that differ only in the ion or the ligand, the 2741 changes were off by 67% of their measured mean size, and 92% of the 1754 of a power of ten or more had the right sign. Within one oxidation state, the 2708 changes were off by 67% of their measured mean size, and 92% of the 1736 of a power of ten or more had the right sign. The check of ωB97M-V, whose marks were 2 powers of ten, 50% and 85%, was missed. For the 270 with a ligand that we class, like this one, as binding by one donor, the mean error was +0.3, with a standard deviation of 1.9. For the 51 with this case's charges, the mean error was +0.3, with a standard deviation of 2.1. For the 7 with this ion, the mean error was +3.3, with a standard deviation of 3.2. Too few have this ligand to give an error for those.", "scatter": "Independent searches of one solute's outer waters scatter by about 6 kJ/mol, which here is a standard deviation of about 1.3 in the value.", "log₁₀ K of binding": {"ωB97M-V": 1.4, "PBE0-D3(BJ)": 1.0, "r²SCAN-D4": 0.9, "CCSD(T)": 2.0}, "agreement": "The 4 methods agree in sign, and span 1.1, or 79% of ωB97M-V's value. They share the structures and the model of the water, whose errors aren't in that spread."}, {"model": "with no outer waters", "equation": "[Ga(H₂O)₆]³⁺ + CH₃O₃S⁻ ⇌ [Ga(CH₃O₃S)(H₂O)₅]²⁺ + H₂O", "known_error": "Against 553 binding constants that were measured, or follow from measured constants, ωB97M-V's values with no outer waters were 9.3 powers of ten off on average (185% of their mean size), with a mean error of +9.3. The other methods' average misses were: PBE0-D3(BJ) 10.0, r²SCAN-D4 10.1, LC-ωPBE-D3(BJ) 10.4, CCSD(T) 9.1 (on 188). Between like-charged cases that differ only in the ion or the ligand, the 2741 changes were off by 121% of their measured mean size, and 93% of the 1754 of a power of ten or more had the right sign. Within one oxidation state, the 2708 changes were off by 120% of their measured mean size, and 93% of the 1736 of a power of ten or more had the right sign. The check of ωB97M-V, whose marks were 2 powers of ten, 50% and 85%, was missed. For the 270 with a ligand that we class, like this one, as binding by one donor, the mean error was +6.9, with a standard deviation of 5.1. For the 51 with this case's charges, the mean error was +10.5, with a standard deviation of 5.4. For the 7 with this ion, the mean error was +16.2, with a standard deviation of 8.6. Too few have this ligand to give an error for those.", "log₁₀ K of binding": {"ωB97M-V": 4.8, "PBE0-D3(BJ)": 5.3, "r²SCAN-D4": 5.1, "LC-ωPBE-D3(BJ)": 5.0, "CCSD(T)": 5.4}, "agreement": "The 5 methods agree in sign, and span 0.6, or 13% of ωB97M-V's value. They share the structures and the model of the water, whose errors aren't in that spread.", "in_another_continuum": {"ωB97M-V in C-PCM": 11.6}}], "free_energy's_parts_kJ_per_mol": {"ωB97M-V energy in a vacuum": -1201.1, "ωB97M-V SMD solvation": 1159.8, "B3LYP-D4 nuclear motion, with spin and symmetry": 13.9, "total with no outer waters": -27.4, "ωB97M-V change to the model with outer waters": 19.6, "total with 12 outer waters": -7.8}, "species": [{"species": "[Ga(H₂O)₆]³⁺", "spin": "singlet", "coordination_number": 6, "shape": "octahedral", "bonds_to_the_centre": [{"donor": "H₂O", "B3LYP-D4_lengths_Å": [1.991, 1.992, 1.993, 1.997, 1.997, 1.997], "ωB97M-V_bond_orders": [0.4, 0.4, 0.4, 0.41, 0.41, 0.41]}], "ωB97M-V_charges_e": {"Ga": 1.45, "H₂O, on average": 0.26}, "most_positive_proton": {"on": "O", "ωB97M-V_charge_e": 0.459, "B3LYP-D4_bond_length_Å": 0.974}, "ωB97M-V_levels_eV": {"highest filled": -13.334, "lowest empty": 0.024}, "ωB97M-V_dipole_D": 5.44, "ωB97M-V_SMD_solvation_energy_kJ_per_mol": -2002.0, "CCSD_T1_diagnostic": 0.0099, "B3LYP-D4_zero_point_energy_kJ_per_mol": 399.4, "symmetry_number": 24, "searched": {"relaxations by the learned potential": 264, "constitutions ranked by DFT": 7, "forms that DFT began to relax": 4}, "its_clusters_with_outer_waters": [{"hydrogen_bonds_given_to_the_outer_waters": 12, "hydrogen_bonds_taken_from_them": 1, "ωB97M-V_charge_on_them_e": 1.03, "B3LYP-D4_bonds_to_the_centre_Å": {"H₂O": [1.981, 1.985, 1.989, 1.994, 2.031, 2.034]}, "ωB97M-V_chemical_potential_less_that_with_no_outer_waters_kJ_per_mol": -91.6}, {"hydrogen_bonds_given_to_the_outer_waters": 12, "hydrogen_bonds_taken_from_them": 2, "ωB97M-V_charge_on_them_e": 1.04, "B3LYP-D4_bonds_to_the_centre_Å": {"H₂O": [1.981, 1.982, 1.991, 1.997, 2.013, 2.026]}, "ωB97M-V_chemical_potential_less_that_with_no_outer_waters_kJ_per_mol": -92.7}, {"hydrogen_bonds_given_to_the_outer_waters": 12, "hydrogen_bonds_taken_from_them": 1, "ωB97M-V_charge_on_them_e": 1.04, "B3LYP-D4_bonds_to_the_centre_Å": {"H₂O": [1.988, 1.988, 1.991, 1.993, 2.008, 2.031]}, "ωB97M-V_chemical_potential_less_that_with_no_outer_waters_kJ_per_mol": -103.5}]}, {"species": "CH₃O₃S⁻", "spin": "singlet", "ωB97M-V_most_negative_donor's_charge_e": -1.08, "ωB97M-V_levels_eV": {"highest filled": -9.793, "lowest empty": 1.113}, "ωB97M-V_dipole_D": 5.96, "ωB97M-V_SMD_solvation_energy_kJ_per_mol": -288.1, "CCSD_T1_diagnostic": 0.0158, "B3LYP-D4_zero_point_energy_kJ_per_mol": 131.2, "symmetry_number": 3, "searched": {"relaxations by the learned potential": 132, "constitutions ranked by DFT": 1, "forms that DFT began to relax": 1}, "its_clusters_with_outer_waters": [{"hydrogen_bonds_given_to_the_outer_waters": 0, "hydrogen_bonds_taken_from_them": 5, "ωB97M-V_charge_on_them_e": -0.29, "ωB97M-V_chemical_potential_less_that_with_no_outer_waters_kJ_per_mol": 7.9}, {"hydrogen_bonds_given_to_the_outer_waters": 0, "hydrogen_bonds_taken_from_them": 7, "ωB97M-V_charge_on_them_e": -0.35, "ωB97M-V_chemical_potential_less_that_with_no_outer_waters_kJ_per_mol": 8.9}, {"hydrogen_bonds_given_to_the_outer_waters": 0, "hydrogen_bonds_taken_from_them": 5, "ωB97M-V_charge_on_them_e": -0.28, "ωB97M-V_chemical_potential_less_that_with_no_outer_waters_kJ_per_mol": 6.8}]}, {"species": "[Ga(CH₃O₃S)(H₂O)₅]²⁺", "spin": "singlet", "coordination_number": 6, "shape": "octahedral", "opposite_each_other": ["H₂O and H₂O", "H₂O and H₂O", "H₂O and sulfuryl O of CH₃O₃S"], "bonds_to_the_centre": [{"donor": "sulfuryl O of CH₃O₃S", "B3LYP-D4_lengths_Å": [1.946], "ωB97M-V_bond_orders": [0.48]}, {"donor": "H₂O", "B3LYP-D4_lengths_Å": [1.987, 1.998, 2.005, 2.012, 2.014], "ωB97M-V_bond_orders": [0.41, 0.4, 0.39, 0.39, 0.39]}], "ωB97M-V_charges_e": {"Ga": 1.39, "CH₃O₃S": -0.59, "H₂O, on average": 0.24}, "most_positive_proton": {"on": "O", "ωB97M-V_charge_e": 0.458, "B3LYP-D4_bond_length_Å": 0.974}, "ωB97M-V_levels_eV": {"highest filled": -11.219, "lowest empty": 0.168}, "ωB97M-V_dipole_D": 27.12, "ωB97M-V_SMD_solvation_energy_kJ_per_mol": -1099.5, "CCSD_T1_diagnostic": 0.013, "B3LYP-D4_zero_point_energy_kJ_per_mol": 470.1, "symmetry_number": 4, "searched": {"relaxations by the learned potential": 176, "constitutions ranked by DFT": 10, "forms that DFT began to relax": 7}, "B3LYP-D4_harmonic_wavenumbers_cm⁻¹": "33 48 72 100 104 113 135 140 164 174 186 188 200 205 217 220 234 251 330 338 352 374 384 411 424 448 474 477 486 499 518 539 565 692 737 741 751 759 768 922 965 981 996 1097 1233 1342 1398 1405 1585 1586 1587 1589 1595 3061 3179 3191 3287 3710 3711 3715 3718 3757 3782 3784 3788 3788", "B3LYP-D4_atoms_Å": "Ga 0.000 0.000 0.000; O 0.691 -1.153 1.408; S 1.736 -0.969 2.493; C 3.250 -1.530 1.784; O 1.408 -1.812 3.622; O 1.877 0.458 2.797; H 4.032 -1.425 2.548; H 3.124 -2.583 1.499; H 3.471 -0.909 0.908; O -0.763 1.128 -1.482; O -0.228 -1.653 -1.099; O 0.177 1.621 1.136; O 1.837 0.317 -0.762; O -1.858 -0.241 0.714; H -1.688 0.956 -1.734; H -0.249 1.178 -2.307; H 0.402 -2.378 -0.929; H -0.282 -1.542 -2.065; H 0.415 2.449 0.683; H 0.848 1.458 1.852; H 2.062 -0.149 -1.587; H 2.123 1.241 -0.870; H -2.359 0.569 0.914; H -2.454 -0.830 0.218", "its_clusters_with_outer_waters": [{"hydrogen_bonds_given_to_the_outer_waters": 9, "hydrogen_bonds_taken_from_them": 1, "ωB97M-V_charge_on_them_e": 0.79, "B3LYP-D4_bonds_to_the_centre_Å": {"sulfuryl O of CH₃O₃S": [2.002], "H₂O": [1.972, 1.992, 1.998, 1.999, 2.0]}, "ωB97M-V_chemical_potential_less_that_with_no_outer_waters_kJ_per_mol": -77.4}], "the_first_cluster's_B3LYP-D4_atoms_Å": "Ga 0.000 0.000 0.000; O 1.354 -0.971 1.110; S 2.754 -0.705 1.575; C 3.810 -1.298 0.292; O 3.004 -1.501 2.772; O 2.991 0.729 1.728; H 4.849 -1.141 0.611; H 3.606 -2.367 0.147; H 3.591 -0.731 -0.620; O -1.447 0.884 -1.058; O -0.196 -1.767 -0.853; O 0.479 1.621 1.065; O 1.328 0.538 -1.394; O -1.374 -0.319 1.407; H -2.268 0.324 -1.152; H -1.242 1.253 -1.959; H -0.343 -2.541 -0.235; H -0.788 -1.873 -1.648; H 0.125 2.519 0.793; H 1.431 1.672 1.291; H 1.117 0.130 -2.285; H 1.318 1.521 -1.545; H -1.885 0.524 1.567; H -2.040 -1.047 1.225; O -0.655 3.814 0.207; H -0.424 4.652 0.636; H -0.141 3.790 -0.637; O -3.499 -0.796 -1.337; H -3.446 -1.398 -0.552; H -4.423 -0.511 -1.410; O -3.005 -2.327 0.858; H -3.659 -2.577 1.555; H -2.298 -3.011 0.862; O -0.856 1.871 -3.491; H -1.553 2.071 -4.134; H -0.358 1.086 -3.831; O -1.709 -1.931 -3.037; H -1.945 -2.825 -3.327; H -2.515 -1.555 -2.611; O 0.913 3.178 -1.945; H 0.291 2.915 -2.664; H 1.579 3.752 -2.354; O 0.541 -0.403 -3.757; H 1.146 -0.758 -4.453; H -0.191 -1.045 -3.642; O -4.807 -3.019 2.795; H -4.925 -2.330 3.469; H -5.701 -3.183 2.456; O -0.639 -3.752 0.839; H -0.083 -3.647 1.656; H -0.470 -4.647 0.510; O -2.573 2.073 1.735; H -2.082 2.683 1.151; H -3.486 2.099 1.410; O 2.296 -1.261 -5.664; H 1.889 -1.465 -6.522; H 2.776 -2.070 -5.425; O 0.822 -3.372 3.102; H 1.174 -4.177 3.513; H 1.592 -2.772 3.017"}], "run_times": ["a search by a learned potential (OrbMol-v2, with a cheap continuum), with single points by B3LYP-D4 in C-PCM water in PySCF, 3 runs (3 to 22 atoms): 18 to 231 s each on 8 vCPUs (AMD EPYC, Intel Xeon).", "relaxation of the likeliest forms by B3LYP-D4 in C-PCM water, in PySCF, 2 runs (19 to 24 atoms): 287 to 579 s each on 8 vCPUs (AMD EPYC).", "a search by a learned potential (OrbMol-v2, with a cheap continuum), with single points and forces by B3LYP-D4 in C-PCM water in PySCF, 2 runs (22 to 24 atoms): 124 to 622 s each on 8 vCPUs (AMD EPYC, Intel Xeon).", "relaxation of the likeliest forms by B3LYP-D4 in C-PCM water, in PySCF, 2 runs (3 to 8 atoms): 17 to 27 s each on 4 vCPUs (AMD EPYC, Intel Xeon).", "vibrations by B3LYP-D4 in C-PCM water, in PySCF, 2 runs (3 to 8 atoms): 5 to 76 s each on 4 vCPUs (AMD EPYC, Intel Xeon).", "def2-TZVPD single points in PySCF, in four functionals in SMD water, and in ωB97M-V also in C-PCM and a vacuum, 8 runs (3 to 24 atoms): 11 to 1,040 s each on 4 vCPUs (AMD EPYC, Intel Xeon).", "vibrations by B3LYP-D4 in C-PCM water, in PySCF, 2 runs (19 to 24 atoms): 291 to 710 s each on 16 vCPUs (AMD EPYC, Intel Xeon).", "a search of outer waters by a learned potential (OrbMol-v2, with a cheap continuum), 7 runs (44 to 60 atoms): 715 to 1,481 s each on 32 vCPUs (AMD EPYC, Intel Xeon).", "relaxation with outer waters by B3LYP-D4 in C-PCM water, in PySCF, 7 runs (44 to 60 atoms): 494 to 1,029 s each on 16 vCPUs (AMD EPYC, Intel Xeon).", "vibrations with outer waters by B3LYP-D4 in C-PCM water, in PySCF, 12 runs (44 to 60 atoms): 1,268 to 2,632 s each on 32 vCPUs (AMD EPYC, Intel Xeon).", "def2-TZVPD single points in PySCF, in three functionals in SMD water, 6 runs (44 to 55 atoms): 560 to 1,044 s each on 16 vCPUs (AMD EPYC).", "def2-TZVPD single points in PySCF, in three functionals in SMD water (60 atoms): 874 s on 32 vCPUs (AMD EPYC)."]}